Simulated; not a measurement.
{"material": "amorphous SiO₂/largely crystalline HfO₂ with an oxide layer of Sr, at 3.6×10¹⁴ cations/cm²", "family": "thinner and thicker dipole layers between amorphous silica and largely crystalline hafnia", "design": {"dopant": "Sr", "codopant": null, "share": 50, "cations": 4}, "added_cations_1e14_per_cm2": {"Sr": 3.63}, "method": "Learned potentials made this structure. NEP89 quenched the two films, and PET-MAD relaxed them, and then, with every mass set to 25 u, melted the middle of the stack at 5000 K, held it at 3200 K for 4.5 ps, cooled it to 1400 K in 9 ps and then to 100 K, and relaxed it. r²SCAN at 500 eV (PAW, Γ point, dipole correction) then relaxed it for up to 12 steps, towards 0.12 eV/Å. Atoms tagged 0 stayed where the potentials put them, and those tagged 2 moved as one body. The undoped stacks' and crystalline oxides' values were calculated beforehand in the DFT code, with the same PAW files. A threshold shift is the vacuum step of a blank, which is the same stack with a layer of HfO₂, less this stack's. The blank's layer has as many cations as this one. What HSE06 adds to the blank is taken from a blank with eight. No cell was tested for whether bonds still join the silica to the hafnia.", "check_against_measurements": "At this dose the method failed its check. With La, Al and Y, mean shifts from the blank were 0.165 V off, where predicting no shift gives 0.166, though the three came out in the measured order. From the stack with no layer, which wasn't the check's zero, they were 0.05 V off. The measured values were interpolated or scaled from other doses, and the other elements and quantities are unchecked at this one. Measured with Sr alone, in other stacks: the most negative of five caps of unknown dose (Kirsch et al., Applied Physics Letters, 2008), whose shifts were 0.25 to 0.6 V in size (Sivasubramani et al., VLSI Symposium 2007).", "limits": "There is no silicon channel, gate metal or fixed charge, and the layer was put at the interface by hand. The potentials have no explicit long-range electrostatics. PET-MAD's energies favour large dipoles more than r²SCAN's do, so it probably exaggerates differences between layers. The slab's free faces can set its gap. The melt's height is fixed by an assumed volume for each oxide, which the added thickness mostly repeats.", "note": "This is one small glass. Its step scatters from glass to glass by 0.6 to 1.2 V, depending on the layer, so only the mean of many is a prediction. A state's shares are as the DFT code divides it among the atoms, and another division would give other shares.", "zero_of_the_shifts": "The blank only adds HfO₂ to HfO₂, which should shift nothing, yet its vacuum step lies 0.21 ± 0.05 V from that of the stack with no layer, for an unknown cause. So the zero of these shifts is unsure by about that much, and those from the blank were mostly more negative than the measured ones.", "threshold_shift_of_all_cells_V": {"mean": -0.639, "standard_error": 0.076, "cells": 128, "mean_from_the_stack_with_no_layer": -0.425}, "r2SCAN": {"vacuum_step_hafnia_less_silica_eV": -1.988, "slab_gap_eV": 3.2, "highest_filled_state_shares": {"O": 0.94, "Si": 0.03, "Hf": 0.0, "Sr": 0.03}, "lowest_empty_state_shares": {"O": 0.4, "Si": 0.0, "Hf": 0.6, "Sr": 0.0}, "threshold_shift_V": 0.317, "largest_force_left_eV_per_angstrom": 0.087, "dopants": {"Sr": {"effective_coordination_number": 5.08, "oxygen_bond_angstrom": 2.521, "share_of_its_oxygens_on_Si": 0.39, "share_of_its_oxygens_on_Hf": 0.72}}, "Si_O_Si_bridges": 46, "oxygens_on_one_Si": 5, "O_O_bonds": 0}, "structure_from_the_learned_potentials": {"cell_angstrom": [10.5, 10.5, 28.0], "elements": "O Si O O O O O O O O O O O Si Si Si O O Si Si O O O O Si Si O Si Si O Si O Si O O O O Si O Si Si O O O Si O O O O O Si O O O O O O O Si O Si O Si O O Si Si Si Si O O O Hf O O Hf Hf O O O O O O O O O O O O Hf O O O Hf O Hf O O O O O O Hf O Hf O O Hf Hf Hf O O Hf O O O Hf Hf O O O O Hf O Hf Hf O Hf O Hf O Hf O O Hf Hf O O O Hf O O O Hf Sr Sr O O Sr O Sr O", "tags": "01100111000100001100110111110001100100111000001010010110000111100011001111121122222111212221111211212221112211212222112211212122112221122211121211111111", "positions_angstrom": [[9.02, 7.674, 6.165], [7.848, 8.019, 12.167], [3.19, 7.764, 10.858], [6.569, 7.898, 8.775], [5.704, 0.952, 7.816], [3.29, 8.897, 13.058], [7.346, 6.474, 12.545], [2.524, 1.766, 9.878], [7.184, 9.766, 6.227], [5.627, 4.313, 5.599], [6.888, 3.154, 7.483], [1.62, 2.971, 12.216], [9.786, 10.264, 6.124], [10.114, 6.482, 6.503], [3.222, 9.884, 6.445], [6.782, 3.162, 5.855], [9.01, 8.406, 13.191], [2.396, 5.115, 13.813], [4.653, 4.762, 6.864], [9.652, 3.538, 6.139], [5.708, 6.046, 10.54], [0.541, 7.026, 10.651], [3.261, 10.345, 7.997], [5.856, 2.688, 9.852], [6.022, 5.562, 12.067], [2.119, 6.907, 10.062], [1.996, 9.758, 10.208], [1.265, 4.05, 13.356], [9.175, 4.836, 8.761], [6.327, 1.685, 5.365], [5.993, 0.391, 6.292], [7.044, 10.21, 10.03], [3.096, 9.38, 11.492], [0.166, 2.249, 5.998], [3.303, 5.57, 6.44], [0.202, 5.068, 12.549], [5.41, 5.811, 7.83], [2.508, 6.942, 6.857], [4.546, 10.036, 10.94], [5.657, 2.658, 11.453], [7.7, 8.871, 9.408], [2.224, 7.022, 8.449], [3.272, 8.268, 6.364], [9.987, 6.098, 8.095], [8.67, 9.215, 6.655], [1.891, 0.118, 5.824], [8.358, 8.05, 10.643], [4.352, 3.371, 7.701], [6.296, 1.256, 12.007], [10.084, 5.055, 5.692], [0.534, 0.724, 6.527], [9.893, 4.533, 10.177], [1.067, 7.062, 6.145], [2.518, 0.542, 12.252], [6.416, 3.965, 12.08], [8.748, 9.251, 8.277], [8.274, 3.358, 5.283], [9.363, 3.619, 7.722], [5.638, 2.512, 8.29], [4.099, 2.711, 11.795], [6.065, 10.289, 11.314], [4.218, 3.893, 15.148], [0.508, 5.414, 10.96], [4.597, 10.316, 5.725], [0.81, 0.624, 8.156], [6.348, 6.304, 9.03], [2.678, 1.953, 11.504], [3.884, 5.311, 14.466], [2.168, 0.381, 9.046], [7.698, 5.417, 9.025], [4.907, 5.76, 13.223], [2.072, 5.256, 10.466], [0.329, 7.819, 17.279], [6.573, 9.061, 12.315], [6.933, 5.678, 17.838], [2.034, 0.789, 22.284], [2.055, 10.422, 18.344], [9.136, 3.358, 16.848], [3.783, 7.188, 22.716], [3.783, 9.994, 22.656], [7.282, 9.996, 22.664], [7.285, 1.938, 22.714], [3.784, 4.745, 22.662], [7.201, 0.65, 18.101], [7.353, 3.509, 19.146], [9.351, 6.438, 17.651], [9.024, 4.792, 20.708], [2.165, 8.929, 16.972], [9.032, 7.513, 20.9], [9.033, 0.791, 22.286], [5.532, 10.04, 20.703], [5.5, 8.503, 17.139], [1.965, 3.487, 16.954], [5.513, 10.058, 18.575], [0.328, 8.992, 18.994], [2.034, 6.039, 22.288], [0.485, 3.391, 14.601], [1.736, 6.438, 17.671], [9.023, 10.04, 20.702], [9.0, 9.086, 17.126], [7.282, 4.747, 22.67], [5.533, 4.791, 20.707], [5.535, 0.79, 22.288], [10.015, 0.656, 15.306], [5.545, 4.351, 18.577], [3.751, 8.799, 19.044], [3.783, 1.936, 22.714], [0.284, 3.376, 21.188], [0.319, 2.255, 16.344], [2.158, 4.639, 18.543], [2.031, 4.787, 20.706], [0.116, 8.019, 15.336], [3.786, 8.625, 21.185], [2.034, 2.261, 20.897], [5.534, 7.512, 20.903], [2.031, 10.036, 20.701], [3.64, 7.438, 17.357], [8.919, 4.559, 18.43], [0.281, 9.995, 22.654], [0.284, 7.188, 22.714], [3.934, 0.77, 18.228], [0.087, 1.014, 18.22], [0.284, 8.624, 21.184], [7.299, 8.758, 19.089], [7.284, 3.381, 21.191], [8.979, 10.393, 18.657], [7.285, 7.189, 22.717], [3.784, 3.376, 21.188], [0.267, 3.96, 19.049], [8.912, 9.413, 15.012], [0.285, 1.936, 22.713], [9.032, 6.042, 22.291], [5.536, 2.263, 20.902], [4.088, 5.814, 18.348], [7.436, 7.539, 17.37], [5.535, 6.04, 22.292], [9.034, 2.264, 20.9], [0.282, 4.746, 22.659], [7.673, 7.613, 15.44], [3.79, 2.263, 16.423], [3.715, 3.462, 19.128], [2.034, 7.51, 20.899], [4.517, 0.875, 15.335], [7.283, 8.63, 21.188], [1.889, 10.122, 14.488], [7.098, 1.937, 15.79], [5.5, 2.95, 17.231], [7.27, 10.335, 14.876], [5.276, 9.033, 14.526], [3.922, 6.616, 15.502], [9.346, 6.129, 14.377], [2.003, 1.03, 16.55]]}, "structure_after_r2SCAN": {"cell_angstrom": [10.5, 10.5, 28.0], "elements": "O Si O O O O O O O O O O O Si Si Si O O Si Si O O O O Si Si O Si Si O Si O Si O O O O Si O Si Si O O O Si O O O O O Si O O O O O O O Si O Si O Si O O Si Si Si Si O O O Hf O O Hf Hf O O O O O O O O O O O O Hf O O O Hf O Hf O O O O O O Hf O Hf O O Hf Hf Hf O O Hf O O O Hf Hf O O O O Hf O Hf Hf O Hf O Hf O Hf O O Hf Hf O O O Hf O O O Hf Sr Sr O O Sr O Sr O", "tags": "01100111000100001100110111110001100100111000001010010110000111100011001111121122222111212221111211212221112211212222112211212122112221122211121211111111", "positions_angstrom": [[9.02, 7.674, 6.165], [7.844, 7.987, 12.118], [3.234, 7.779, 10.808], [6.569, 7.898, 8.775], [5.704, 0.952, 7.816], [3.298, 8.879, 13.008], [7.353, 6.447, 12.509], [2.558, 1.76, 9.863], [7.184, 9.766, 6.227], [5.627, 4.313, 5.599], [6.888, 3.154, 7.483], [1.622, 2.962, 12.16], [9.786, 10.264, 6.124], [10.114, 6.482, 6.503], [3.222, 9.884, 6.445], [6.782, 3.162, 5.855], [9.018, 8.388, 13.116], [2.391, 5.094, 13.757], [4.653, 4.762, 6.864], [9.652, 3.538, 6.139], [5.694, 6.027, 10.521], [0.567, 7.046, 10.643], [3.261, 10.345, 7.997], [5.856, 2.672, 9.853], [6.034, 5.538, 12.03], [2.143, 6.915, 10.054], [1.992, 9.761, 10.205], [1.257, 4.041, 13.291], [9.175, 4.836, 8.761], [6.327, 1.685, 5.365], [5.993, 0.391, 6.292], [7.071, 10.212, 10.018], [3.122, 9.382, 11.452], [0.166, 2.249, 5.998], [3.303, 5.57, 6.44], [0.209, 5.075, 12.509], [5.41, 5.811, 7.83], [2.508, 6.942, 6.857], [4.562, 10.062, 10.908], [5.672, 2.639, 11.448], [7.703, 8.865, 9.396], [2.224, 7.022, 8.449], [3.272, 8.268, 6.364], [9.987, 6.098, 8.095], [8.67, 9.215, 6.655], [1.891, 0.118, 5.824], [8.361, 8.013, 10.605], [4.352, 3.371, 7.701], [6.318, 1.241, 12.005], [10.084, 5.055, 5.692], [0.534, 0.724, 6.527], [9.904, 4.543, 10.169], [1.067, 7.062, 6.145], [2.542, 0.54, 12.228], [6.437, 3.945, 12.068], [8.748, 9.251, 8.277], [8.274, 3.358, 5.283], [9.363, 3.619, 7.722], [5.638, 2.512, 8.29], [4.118, 2.7, 11.809], [6.083, 10.284, 11.288], [4.239, 3.866, 15.051], [0.524, 5.431, 10.929], [4.597, 10.316, 5.725], [0.81, 0.624, 8.156], [6.348, 6.304, 9.03], [2.702, 1.948, 11.484], [3.884, 5.284, 14.385], [2.168, 0.381, 9.046], [7.698, 5.417, 9.025], [4.907, 5.747, 13.163], [2.092, 5.268, 10.458], [0.31, 7.786, 17.159], [6.564, 9.019, 12.258], [6.924, 5.629, 17.669], [2.021, 0.766, 22.132], [2.04, 10.385, 18.219], [9.099, 3.324, 16.707], [3.77, 7.165, 22.564], [3.77, 9.972, 22.505], [7.269, 9.974, 22.512], [7.272, 1.915, 22.563], [3.771, 4.722, 22.51], [7.187, 0.604, 17.941], [7.34, 3.486, 19.006], [9.334, 6.399, 17.498], [9.011, 4.769, 20.556], [2.144, 8.901, 16.843], [9.02, 7.49, 20.749], [9.02, 0.768, 22.135], [5.519, 10.017, 20.551], [5.482, 8.469, 17.013], [1.963, 3.467, 16.807], [5.502, 10.031, 18.421], [0.308, 8.965, 18.863], [2.021, 6.017, 22.137], [0.454, 3.381, 14.519], [1.718, 6.416, 17.57], [9.01, 10.018, 20.551], [8.987, 9.04, 17.0], [7.269, 4.725, 22.518], [5.52, 4.769, 20.556], [5.522, 0.767, 22.136], [9.994, 0.636, 15.217], [5.538, 4.316, 18.423], [3.738, 8.771, 18.909], [3.771, 1.913, 22.562], [0.272, 3.353, 21.037], [0.3, 2.233, 16.243], [2.147, 4.607, 18.397], [2.018, 4.764, 20.554], [0.11, 7.998, 15.225], [3.773, 8.603, 21.034], [2.022, 2.238, 20.745], [5.521, 7.49, 20.751], [2.018, 10.013, 20.55], [3.612, 7.404, 17.247], [8.897, 4.526, 18.278], [0.269, 9.972, 22.502], [0.272, 7.165, 22.562], [3.914, 0.737, 18.118], [0.069, 0.98, 18.105], [0.271, 8.602, 21.033], [7.285, 8.729, 18.947], [7.271, 3.358, 21.04], [8.959, 10.357, 18.514], [7.272, 7.166, 22.565], [3.772, 3.354, 21.036], [0.25, 3.913, 18.895], [8.9, 9.4, 14.907], [0.273, 1.914, 22.562], [9.02, 6.019, 22.14], [5.523, 2.24, 20.751], [4.069, 5.775, 18.217], [7.413, 7.5, 17.231], [5.522, 6.018, 22.141], [9.021, 2.242, 20.749], [0.27, 4.723, 22.508], [7.649, 7.578, 15.315], [3.784, 2.226, 16.322], [3.702, 3.424, 18.973], [2.021, 7.487, 20.747], [4.523, 0.842, 15.25], [7.27, 8.607, 21.037], [1.843, 10.043, 14.402], [7.067, 1.923, 15.597], [5.512, 2.895, 17.105], [7.25, 10.291, 14.774], [5.263, 8.97, 14.441], [3.913, 6.586, 15.41], [9.354, 6.099, 14.319], [1.99, 1.002, 16.437]]}, "run_times": ["melt and quench of 2 cells with the learned potential PET-MAD, 64 runs (152 atoms): 2,214 to 6,472 s each on 4 vCPUs (AMD EPYC, Intel Xeon).", "r²SCAN relaxation, 128 runs (152 atoms): 79 to 532 s each on 16 vCPUs (AMD EPYC, Intel Xeon).", "HSE06 single point, 4 runs (152 atoms): 392 to 471 s each on 16 vCPUs (AMD EPYC)."]}